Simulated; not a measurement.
{"formula": "Mg4AuGa", "space_group": "R-3m", "property": "plasma frequency and Fermi velocity", "method": {"name": "r²SCAN", "program": "The DFT code and BoltzTraP2 26.3.1", "known_error": "In our tests on 28 metals, its plasma frequencies missed the measured ones by 13% in the median and were mostly too high, most of all in the magnets Fe and FeSn, at 1.7 and 2.6 times the measured."}, "notes": ["BoltzTraP2 interpolated the bands from 1248 irreducible k-points. The sums over the Fermi surface are at 300 K, without spin–orbit coupling. The plasma frequency is Drude's, unscreened. All electrons are taken to have one mean free path λ, which isn't calculated. Correlations that make electrons heavier are left out."], "caution": "The crystal's structure or ground state is in some doubt; see the notes after the results.", "values": {"plasma_frequency_eV": 5.49, "rms_fermi_velocity_1e5_m_per_s": 8.29, "resistivity_times_mean_free_path_1e-16_ohm_m2": 14.4, "lowest_plasma_frequency_eV": 4.83, "highest_plasma_frequency_eV": 5.79, "resistivity_times_mean_free_path_along_best_axis_1e-16_ohm_m2": 13.0, "resistivity_times_mean_free_path_along_worst_axis_1e-16_ohm_m2": 18.5}, "structure": {"cell": {"a": 4.538, "c": 22.219}, "sites": [["Mg", "6c", 0, 0, 0.1251], ["Mg", "6c", 0, 0, 0.3743], ["Au", "3a", 0, 0, 0], ["Ga", "3b", 0, 0, 0.5]], "relaxed_in": "r²SCAN", "starting_structure": "a calculated one from the Alexandria database"}, "ground_state": {"method": "r²SCAN", "program": "dft", "energy_above_hull_meV_per_atom": 74, "magnetic_order": "none"}, "notes_on_the_results": {"notes": ["The plasma frequency is 5.79 eV in the ab plane and 4.83 along c, with a root mean square of 5.49. On their own k-mesh, these sums have 0.37 states per eV and atom at the Fermi level.", "The resistivity times λ is 13.0 × 10⁻¹⁶ Ω m² in the ab plane and 18.5 along c, with a harmonic mean of 14.4.", "The remaining notes are on the crystal's structure and ground state.", "The crystal's relaxation moved far from the starting structure.", "The crystal's relaxation began in space group C2/m with 6 atoms in the primitive cell, and ended within 0.03 Å of the higher symmetry of space group R-3m."]}, "run_times": {"this_property": ["r²SCAN single point with band energies, 2 runs (6 atoms, 392 k-points): 18 s (bands at 169 k-points) and 19 s (bands at 58 k-points) on 4 vCPUs.", "r²SCAN single point with band energies, 5 runs (6 atoms, 392 k-points): from 5 s (bands at 396 k-points) to 17 s (bands at 1,248 k-points) on 16 vCPUs, summing to 45 s.", "BoltzTraP2, band interpolation and Boltzmann transport, 4 runs (6 atoms, 5 bands): from 12 s (58 irreducible k-points) to 19 s (1,248 irreducible k-points) on 4 vCPUs (AMD EPYC), summing to 58 s.", "Together these used 18 vCPU-minutes."]}}